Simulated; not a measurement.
{"formula": "LaVO3", "space_group": "Imma", "property": "infrared spectrum", "method": {"name": "r²SCAN+U (U = 1 eV on V), from the harmonic vibrations at Γ and the Born charges, with those charges from Berry phases, and with the electronic permittivity in HSE06", "program": "dft", "known_error": "In our tests of r²SCAN on 200 measured infrared and Raman lines of 41 crystals, half of the frequencies were within 1.6% and nine in ten within 7%, soft ones worst, but no intensity was compared with a measurement; none of those tests was on a magnet."}, "notes": ["In our tests HSE06's electronic permittivity was 5% below the measured one in MnO, and 7 to 25% below PBEsol+U's in four oxides.", "By symmetry, the optical modes are 3Ag + 2B1g + 3B2g + 4B3g, seen in Raman spectra alone; 5B1u + 4B2u + 4B3u, seen in infrared spectra alone; and 2Au, seen in neither.", "Only a few kinds of bond are examined in naming a mode's motion, so it may also stretch others.", "The lines are at their harmonic, transverse frequencies, and a negative one is imaginary. Stability away from Γ wasn't calculated. Intensities are areas, averaged over directions and for a mole of the formula as it's written. A relative one has the largest as 100, and is null where symmetry forbids the line. Brackets give the direction of the field that is absorbed. Only the main shares of the kinetic energy are given.", "The remaining notes are on the crystal's structure and ground state.", "In our tests on oxides, the gap in r²SCAN with a U missed measured ones by 0.5 eV on average, and was about as often too wide as too narrow.", "r²SCAN+U can choose the wrong magnetic order, or give one to a crystal that really has none.", "With a U, an order of the d orbitals can distort a crystal far more than it really does."], "caution": "Some of these results are doubtful; see the notes after them.", "structure": {"cell": {"a": 5.458, "b": 7.947, "c": 5.582}, "sites": [["La", "4e", 0, 0.25, 0.4954], ["V", "4a", 0, 0, 0], ["O", "4e", 0, 0.25, 0.9188], ["O", "8g", 0.25, 0.0452, 0.25]], "relaxed_in": "r²SCAN+U (U = 1 eV on V)", "starting_structure": "a calculated one from the Open Quantum Materials Database"}, "values": {"infrared_active_lines": 13, "strongest_line_cm-1": null, "as_calculated_for_the_unstable_structure": {"strongest_line_cm-1": 366, "its_intensity_km_per_mol": 1095, "total_intensity_km_per_mol": 5303, "highest_polar_longitudinal_frequency_cm-1": 734, "lines": [{"frequency_cm-1": -430, "symmetry": "B3g", "relative_intensity": null, "raman_active": true, "kinetic_energy": "O 99%", "motion": "stretches V–O"}, {"frequency_cm-1": 85, "symmetry": "B1g", "relative_intensity": null, "raman_active": true, "kinetic_energy": "O 100%"}, {"frequency_cm-1": 95, "symmetry": "B2g", "relative_intensity": null, "raman_active": true, "kinetic_energy": "O 57%, La 43%"}, {"frequency_cm-1": 131, "symmetry": "B3u (∥ a)", "relative_intensity": 34, "raman_active": false, "kinetic_energy": "La 39%, O 38%, V 22%"}, {"frequency_cm-1": 134, "symmetry": "B3g", "relative_intensity": null, "raman_active": true, "kinetic_energy": "La 99%"}, {"frequency_cm-1": 145, "symmetry": "B2g", "relative_intensity": null, "raman_active": true, "kinetic_energy": "La 55%, O 45%"}, {"frequency_cm-1": 157, "symmetry": "Ag", "relative_intensity": null, "raman_active": true, "kinetic_energy": "La 98%"}, {"frequency_cm-1": 165, "symmetry": "B2u (∥ b)", "relative_intensity": 30, "raman_active": false, "kinetic_energy": "La 41%, O 32%, V 27%"}, {"frequency_cm-1": 184, "symmetry": "B1u (∥ c)", "relative_intensity": 29, "raman_active": false, "kinetic_energy": "La 41%, V 33%, O 26%"}, {"frequency_cm-1": 255, "symmetry": "B3u (∥ a)", "relative_intensity": 0, "raman_active": false, "kinetic_energy": "O 93%"}, {"frequency_cm-1": 293, "symmetry": "Ag", "relative_intensity": null, "raman_active": true, "kinetic_energy": "O 98%"}, {"frequency_cm-1": 307, "symmetry": "Au", "relative_intensity": null, "raman_active": false, "kinetic_energy": "O 98%"}, {"frequency_cm-1": 340, "symmetry": "B1u (∥ c)", "relative_intensity": 12, "raman_active": false, "kinetic_energy": "V 85%"}, {"frequency_cm-1": 343, "symmetry": "B3u (∥ a)", "relative_intensity": 56, "raman_active": false, "kinetic_energy": "O 58%, V 41%"}, {"frequency_cm-1": 347, "symmetry": "B2g", "relative_intensity": null, "raman_active": true, "kinetic_energy": "O 98%"}, {"frequency_cm-1": 357, "symmetry": "Au", "relative_intensity": null, "raman_active": false, "kinetic_energy": "V 98%"}, {"frequency_cm-1": 361, "symmetry": "B2u (∥ b)", "relative_intensity": 24, "raman_active": false, "kinetic_energy": "V 72%, O 28%"}, {"frequency_cm-1": 366, "symmetry": "B1u (∥ c)", "relative_intensity": 100, "raman_active": false, "kinetic_energy": "O 53%, V 47%"}, {"frequency_cm-1": 377, "symmetry": "B2u (∥ b)", "relative_intensity": 34, "raman_active": false, "kinetic_energy": "V 70%, O 30%"}, {"frequency_cm-1": 401, "symmetry": "B1u (∥ c)", "relative_intensity": 12, "raman_active": false, "kinetic_energy": "O 92%"}, {"frequency_cm-1": 419, "symmetry": "Ag", "relative_intensity": null, "raman_active": true, "kinetic_energy": "O 100%"}, {"frequency_cm-1": 447, "symmetry": "B3g", "relative_intensity": null, "raman_active": true, "kinetic_energy": "O 100%"}, {"frequency_cm-1": 520, "symmetry": "B2u (∥ b)", "relative_intensity": 45, "raman_active": false, "kinetic_energy": "O 90%", "motion": "stretches V–O"}, {"frequency_cm-1": 528, "symmetry": "B1g", "relative_intensity": null, "raman_active": true, "kinetic_energy": "O 100%", "motion": "stretches V–O"}, {"frequency_cm-1": 540, "symmetry": "B3u (∥ a)", "relative_intensity": 63, "raman_active": false, "kinetic_energy": "O 90%", "motion": "stretches V–O"}, {"frequency_cm-1": 587, "symmetry": "B1u (∥ c)", "relative_intensity": 45, "raman_active": false, "kinetic_energy": "O 94%", "motion": "stretches V–O"}, {"frequency_cm-1": 685, "symmetry": "B3g", "relative_intensity": null, "raman_active": true, "kinetic_energy": "O 100%", "motion": "stretches V–O"}]}}, "ground_state": {"method": "r²SCAN+U", "program": "dft", "energy_above_hull_meV_per_atom": 0, "magnetic_order": "antiferromagnetic"}, "notes_on_the_results": {"notes": ["No line or strength counts as a value, since the structure is unstable.", "The Born charges, as means over directions and each element's atoms, are 4.35 for La, 3.63 for V and −2.66 for O. A line's dipole needn't follow from the mean Born charges, since their principal values run from −3.72 to −1.96 for O.", "An imaginary frequency means that in r²SCAN+U the crystal would distort along that vibration. Moving the atoms along the vibration at 430i cm⁻¹ would lower the space group to C2/m.", "The remaining notes are on the crystal's structure and ground state.", "The crystal's relaxation began in space group R-3c with 10 atoms in the primitive cell, and didn't keep that symmetry.", "The lowest calculated mixture of competing phases rests on the fitted energy of V, with which that metal's compounds are usually off by 0.1 eV for each of its atoms, and seldom by over 0.3. Alloys and other metal-rich compounds of V are left out in r²SCAN+U, and one of them might lower the mixture."]}, "run_times": {"this_property": ["r²SCAN+U finite-difference Γ-point phonons with their ground state (20 atoms, 96 k-points, spin-polarised): 19 min on 16 vCPUs (AMD EPYC).", "r²SCAN+U single point with Berry-phase polarisation, 12 runs (20 atoms, 245 k-points, spin-polarised): 95 s to 6.4 min each on 16 vCPUs (AMD EPYC), summing to 51 min.", "HSE06 single point (20 atoms, 36 k-points, spin-polarised): 4.6 min on 16 vCPUs (AMD EPYC).", "HSE06 DFPT permittivity and Born charges with their ground state (20 atoms, 36 k-points, spin-polarised): 18 min on 32 vCPUs (AMD EPYC).", "Together these used 30 vCPU-hours."]}}